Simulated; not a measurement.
{"property": "capture of carriers at a defect's level", "host": "4H-SiC", "formula": "SiC", "space_group": "P6_3mc", "defect": "Mg on a site of Si next to Sc on a site of Si", "symbol": "Mg_Si–Sc_Si", "level": "(-1/-2)", "lies_on": "the hexagonal site of Si and the quasi-cubic site of Si", "series": ["Capture at the levels of Mg_Si–Sc_Si in 4H-SiC", "Capture at the (-1/-2) level of Mg_Si in 4H-SiC, alone and with a neighbouring defect", "Capture at the (-1/-2) level of Sc_Si in 4H-SiC, alone and with a neighbouring defect"], "method": "Every value is calculated by DFT, and not measured, in our plane-wave PAW DFT code. Each is under its method's name: the screened hybrid HSE06; DD-r²SCAN, which is r²SCAN with a share of 1/ε∞ = 0.151 of unscreened exact exchange; the middle-range hybrid HISS; or plain r²SCAN, whose gap is too narrow. The cell has 160 sites, on r²SCAN's lattice, with a shifted 2×2×2 k-mesh and smooth cutoffs centred on 390 eV (HSE06, DD-r²SCAN, HISS and r²SCAN). Each charge's start came from a search of many sites, shapes and spins in r²SCAN and HSE06, on an earlier build. HSE06 relaxed those starts. To find two states that a downhill path joins, one charge's structure is then given the other charge and relaxed. Each method relaxed both states at those spins, and followed each along the line through the minima, with closed shells kept unpolarised. Lower electronic states were searched for at both minima's structures, and not at the other points. The points take a looser SCF tolerance than the default, which moved a test's energy by under 0.2 meV. Where the carrier leaves its orbital on the defect, the difference of the two curves is extended as a straight line. Levels have Kumagai and Oba's correction (Phys. Rev. B 89, 195205), and count from that method's own band edges. The ions beyond the cell are added, as a second vibration that a point charge displaces, to the relaxation energies, Huang–Rhys factors, light, barriers and cross-sections. Cross-sections follow Alkauskas, Yan and Van de Walle (Phys. Rev. B 90, 075202), on each method's anharmonic curves. All take HSE06's electron–phonon coupling with the bands within 26 meV of the edge, uncorrected for the cell's charge, and a point charge's Sommerfeld factor at HSE06's harmonic mean mass. That analysis is by our own code. There is no spin–orbit coupling, dispersion term, vibrational entropy or narrowing of the gap by vibrations.", "lab_check": {"result": "This kind missed most of the marks that were set before it was compared with measurements. Only its levels passed. The figures are HSE06's, mostly for Si, Ge and GaN, and no gate oxide or silicon nitride was checked.", "levels": "Passed in HSE06 and DD-r²SCAN, and missed in the other two. 55 of 57 were found, and missed by 0.13 eV on average (10% of the gap), and by up to 0.67. DD-r²SCAN's missed by 0.13, HISS's by 0.18 and r²SCAN's by 0.28. Differences within a host missed by 0.14 eV, which is 90% of their mean size, though those over 0.2 eV had the right sign in 93% of pairs. The only three in oxides (Ga₂O₃ and ZnO) were all about 0.4 eV too shallow (34 to 71% of their depth). HSE06's gaps of GaN and AlN are 8% too narrow, and the other hybrids' 5 to 16% too wide. Oxides' gaps may be further off.", "relaxation_energies": "Missed. 20 were too large by 0.17 eV on average (53% of the measured mean), as an offset and not a factor, and the other hybrids' were larger still. In GaN about 0.07 eV of that comes from how the measured ones are defined. Changes within a host were good to 28%, and those over 0.1 eV had the right sign in 96% of pairs. Ten phonon energies were 37% too low, largely as they leave out the ions beyond the cell.", "light": "Missed. All 16 energies were too low, by 0.45 eV on average (17%; DD-r²SCAN's missed by 12% and HISS's by 11%) and by up to 1.3 in ZnO, though changes over 0.2 eV within a host all had the right sign. Ten widths in GaN were within 11% on average, but their order was unreliable.", "cross_sections": "Missed badly. 30 of 44 got a value. The 16 that release under three times their relaxation energy were off by a median factor of 10, and by up to 10⁵. The other 14 were off by a median factor of about 6,000, and by up to 10¹⁰ or more, nearly all too low, as were all 7 at attractive centres.", "barriers": "Missed. The cross-sections' own had a value for only 11, which missed by 0.02 eV on average, or as much as their size. Of the 16 classical barriers on the curves, 8 were under 0.1 eV, and the rest were 0.12 to 2.3 eV. So a high barrier or a small cross-section here doesn't show that the real capture is slow."}, "known_error": "A random sample, of 69 levels of 25 defects, was repeated in HSE06 in a cell about twice as large, at one k-point. In gaps over 2 eV the levels moved by 0.3% of the gap on average, the relaxation energies by 1.5% of their mean and the barriers by 5% of theirs. In narrower gaps those were 1.3%, 7% and 27%, the last mostly in a few cases. Cross-sections typically moved under twofold, but at worst by over 10⁵ (in Ge). By the later, fuller set of those repeats, about one in nine distances between the minima, and one in seven Huang–Rhys factors, moved by 10% or more. Searching 26 crossings in all coordinates changed their barriers by about 20% of their mean, and lowered 5 by over 0.1 eV. In a small cell, VASP's HSE06 repeated 172 sums of the two relaxation energies to 0.3% of their mean in the wider gaps, and to 0.5% in the narrower. In one more it ended in another electronic state, and was 55% higher. A barrier that rests on an extended curve is rough. Searching 61 defects again, with three times the random moves, found a lower state at 7 of their 183 stable charges (4%).", "definitions": "Q is the mass-weighted distance along the straight line from the higher charge's minimum (x = 0) to the lower's (x = 1). A charge's relaxation energy is its energy at the other's structure above its own minimum. Its phonon energy is from the cell's curvature along Q about that minimum, and its Huang–Rhys factor counts the phonons in its relaxation. A barrier on the curves is the least classical energy at which the two states meet, with the carrier at its band's edge. Tunnelling or a crossing off the line can make a real activation energy far lower, and a repulsive centre's field adds to it. Marcus's is (released − λ)²/4λ, for the mean relaxation energy λ, where the two are within twofold. A capture is inverted if it releases more than the final charge's relaxation energy. Light's energies are vertical ones, between the level and that band's edge. They're given where they lie in the gap and both charges keep the carrier on the defect, and don't show that it glows. A width is at half height, for a Gaussian. It takes one vibration along the line for all those in the cell, and so is narrower than they would give wherever soft and stiff ones both take part. A cross-section is for direct capture by many phonons alone, into one final structure, and is the coefficient over √(3kT/m), with the density-of-states mass. It leaves out capture through excited or hydrogen-like states, other vibrations, Auger capture and light, so a real one can be far larger. The carrier is taken to be in its band, though many oxides trap holes by themselves. A host's atom between the sites, with an empty site beside it, has sometimes just swung aside by about 1 Å, with its bonds whole. A small v is a vacancy.", "notes_with_values_in_HSE06_unless_they_name_another_method": ["Some of these results are doubtful; see the notes after them."], "band_gap_eV": {"HSE06": 3.14, "DD-r²SCAN": 3.5, "HISS": 3.68, "r²SCAN": 2.61}, "level_above_valence_band_eV": {"HSE06": 1.03, "DD-r²SCAN": 1.18, "HISS": 1.28, "r²SCAN": 0.78}, "distance_between_the_minima_u½Å": {"HSE06": 0.76, "DD-r²SCAN": 0.79, "HISS": 0.88, "r²SCAN": 0.59}, "longest_move_of_an_atom_Å": {"HSE06": 0.08, "DD-r²SCAN": 0.09, "HISS": 0.1, "r²SCAN": 0.05}, "part_of_each_relaxation_energy_from_ions_beyond_the_cell_eV": 0.09, "states": [{"charge": -1, "net_spin_μB": 2, "structure_in_HSE06": "One Mg lies on a 4-fold site of Si, with 4 C at 2.05 to 2.14 Å. One Sc lies on a 4-fold site of Si, with 4 C at 2.10 to 2.17 Å. Those two atoms are 2.99 Å apart.", "relaxation_energy_eV": {"HSE06": 0.3, "DD-r²SCAN": 0.32, "HISS": 0.43, "r²SCAN": 0.2}, "phonon_energy_meV": {"HSE06": 58, "DD-r²SCAN": 59, "HISS": 63, "r²SCAN": 53}, "Huang_Rhys_factor": {"HSE06": 4.4, "DD-r²SCAN": 4.7, "HISS": 6.2, "r²SCAN": 2.7}}, {"charge": -2, "net_spin_μB": 1, "structure_in_HSE06": "One Mg lies on a 4-fold site of Si, with 4 C at 2.05 to 2.11 Å. One Sc lies on a 4-fold site of Si, with 4 C at 2.09 to 2.18 Å. Those two atoms are 2.99 Å apart.", "relaxation_energy_eV": {"HSE06": 0.35, "DD-r²SCAN": 0.39, "HISS": 0.49, "r²SCAN": 0.24}, "phonon_energy_meV": {"HSE06": 64, "DD-r²SCAN": 65, "HISS": 68, "r²SCAN": 62}, "Huang_Rhys_factor": {"HSE06": 4.9, "DD-r²SCAN": 5.4, "HISS": 6.7, "r²SCAN": 3.3}}], "electron_capture": {"reaction": "Mg_Si–Sc_Si(-1) + e⁻ → Mg_Si–Sc_Si(-2)", "centre": "repulsive", "energy_released_eV": {"HSE06": 2.11, "DD-r²SCAN": 2.32, "HISS": 2.4, "r²SCAN": 1.83}, "barrier_rests_on_an_extended_curve_in": "HSE06, DD-r²SCAN, HISS and r²SCAN", "Marcus's_barrier_eV": {"HSE06": 2.44, "DD-r²SCAN": "over 2.5", "HISS": 2.05, "r²SCAN": "over 2.5"}, "emitted_light_eV": {"HSE06": 1.76, "DD-r²SCAN": 1.93, "HISS": 1.91, "r²SCAN": 1.58}, "its_width_at_0_K_eV": {"HSE06": 0.39, "DD-r²SCAN": 0.41, "HISS": 0.45, "r²SCAN": 0.34}, "absorbed_light_that_frees_the_carrier_eV": {"HSE06": 2.41, "DD-r²SCAN": 2.64, "HISS": 2.83, "r²SCAN": 2.02}, "doubts_on_the_cross_section": "In HSE06 the capture releases over three times its relaxation energy, where one vibration gives far too little, and other routes usually take over.", "direct_multiphonon_cross_section_at_300_K_cm²": {"HSE06": "under 1e-24", "DD-r²SCAN": "under 1e-24", "HISS": "under 1e-24", "r²SCAN": "under 1e-24"}, "in_HSE06": {"coupling_eV_per_u½Å": 0.0024, "coupling_taken_at": "Mg_Si–Sc_Si(-2)", "Sommerfeld_factor_at_300_K": 0.014}}, "hole_capture": {"reaction": "Mg_Si–Sc_Si(-2) + h⁺ → Mg_Si–Sc_Si(-1)", "centre": "attractive", "energy_released_eV": {"HSE06": 1.03, "DD-r²SCAN": 1.18, "HISS": 1.28, "r²SCAN": 0.78}, "barrier_rests_on_an_extended_curve_in": "HSE06, DD-r²SCAN, HISS and r²SCAN", "Marcus's_barrier_eV": {"HSE06": 0.39, "DD-r²SCAN": 0.48, "HISS": 0.36, "r²SCAN": 0.36}, "emitted_light_eV": {"HSE06": 0.73, "DD-r²SCAN": 0.86, "HISS": 0.85, "r²SCAN": 0.59}, "its_width_at_0_K_eV": {"HSE06": 0.33, "DD-r²SCAN": 0.33, "HISS": 0.38, "r²SCAN": 0.28}, "absorbed_light_that_frees_the_carrier_eV": {"HSE06": 1.38, "DD-r²SCAN": 1.58, "HISS": 1.77, "r²SCAN": 1.03}, "doubts_on_the_cross_section": "In HSE06 the capture releases over three times its relaxation energy, where one vibration gives far too little, and other routes usually take over. An attractive centre often captures much faster through its hydrogen-like states.", "direct_multiphonon_cross_section_at_300_K_cm²": {"HSE06": 7.5e-16, "DD-r²SCAN": 1.2e-16, "HISS": 5.1e-16, "r²SCAN": 1.8e-15}, "its_range_among_the_hybrids_in_decades": 0.8, "in_HSE06": {"coupling_eV_per_u½Å": 0.084, "coupling_taken_at": "Mg_Si–Sc_Si(-1)", "Sommerfeld_factor_at_300_K": 27.0, "coefficient_at_300_K_cm³_per_s": 6.8e-09, "cross_section_cm²": {"150 K": 1.1e-15, "450 K": 8.1e-16}, "its_activation_energy_near_300_K_eV": 0.0}}, "agreement_between_methods": {"the_level_lies": {"in the gap's lower half": "HSE06, DD-r²SCAN, HISS and r²SCAN"}, "the_lower_barrier_on_the_curves_is": {"the hole's": "HSE06, DD-r²SCAN, HISS and r²SCAN"}, "the_electron's_capture_is": {"inverted": "HSE06, DD-r²SCAN, HISS and r²SCAN"}, "the_hole's_capture_is": {"inverted": "HSE06, DD-r²SCAN, HISS and r²SCAN"}, "range_of_λ_among_the_hybrids_as_percent_of_its_mean": 36}, "atoms_in_HSE06": {"orbital_that_takes_the_carrier": "By Löwdin's projections at x = 0.5 and one k-point, which can make like atoms differ, it has 38% on C6 (mostly p) and 18% on C2 (mostly p), and 8% on the half of the atoms that is furthest from the defect.", "bonds_and_near_distances_that_change_most_Å_from_-1_to_-2": ["C6–Mg1 2.140 → 2.053", "Si2–C6 1.860 → 1.813", "Si3–C6 1.850 → 1.813", "Si1–C6 1.858 → 1.824", "C1–Sc1 3.000 → 2.968", "C3–Mg1 2.081 → 2.110"], "columns": "atom | place at x = 0, in Å from the defect's middle | move to x = 1, in Å | moments at x = 0 and 1, in μB | Bader charges likewise", "nearest_atoms": ["Mg1 | -0.75 0.43 -1.22 | -0.01 0.01 0.00 | 0.10 0.04 | 1.61 1.62", "C1 | 0.97 -0.54 -1.77 | 0.00 -0.01 0.01 | 0.02 0.00 | -2.87 -2.89", "C2 | -2.48 -0.53 -1.83 | 0.01 -0.02 0.01 | 0.16 0.03 | -2.76 -2.88", "C4 | 0.79 -2.45 0.67 | 0.00 -0.01 0.00 | 0.01 0.01 | -2.76 -2.77", "C5 | 2.54 0.55 0.68 | 0.01 0.01 0.00 | 0.01 0.01 | -2.77 -2.77", "C6 | -0.76 2.47 -1.86 | 0.01 -0.07 0.04 | 0.42 0.03 | -2.49 -2.88", "C7 | 0.78 -0.45 3.39 | 0.00 0.00 -0.01 | 0.01 0.01 | -2.76 -2.77", "Si1 | -0.75 2.22 -3.71 | 0.00 0.01 0.07 | 0.03 0.01 | 2.87 2.87", "Si2 | 0.82 3.12 -1.13 | -0.05 0.00 -0.03 | 0.04 0.00 | 2.85 2.87", "Si3 | -2.33 3.12 -1.13 | 0.05 -0.01 -0.03 | 0.04 0.01 | 2.86 2.87"]}, "curves_in_HSE06": {"columns": "x | Q in u½Å | the cell's energy in eV above its own minimum, of Mg_Si–Sc_Si(-1) | of Mg_Si–Sc_Si(-2). Brackets mark a point that the curve leaves out, as one charge's electrons are changing their state there or before it, and a dash one that wasn't obtained.", "points": ["-3.33 | -2.51 | 2.589 | –", "-2.43 | -1.84 | 1.395 | –", "-1.60 | -1.21 | 0.603 | (1.341)", "-0.79 | -0.60 | 0.147 | (0.751)", "0.00 | 0.00 | 0.000 | 0.262", "0.25 | 0.19 | 0.014 | 0.150", "0.50 | 0.38 | 0.055 | 0.068", "0.75 | 0.57 | 0.121 | 0.017", "1.00 | 0.76 | 0.210 | 0.000", "1.72 | 1.30 | (0.481) | 0.146", "2.45 | 1.85 | – | 0.607", "3.19 | 2.41 | – | 1.406", "3.95 | 2.99 | – | 2.607"]}, "host_crystal": {"primitive_cell_Å": ["3.0779 0.0000 0.0000", "-1.5390 2.6655 0.0000", "0.0000 0.0000 10.0772"], "supercell_matrix": [[0, 4, 0], [2, -1, -1], [-5, -2, 0]], "nearest_image_Å": 12.3, "means_over_directions_in_r²SCAN": {"optical_permittivity": 6.64, "static_permittivity": 10.0, "mean_longitudinal_optical_phonon_meV": 121}, "masses_of_one_band_and_valley_in_HSE06": {"electron": {"density_of_states": 0.35, "harmonic_mean": 0.34}, "hole": {"density_of_states": 1.6, "harmonic_mean": 0.68}}}, "notes_on_the_results": {"notes_with_values_in_HSE06_unless_they_name_another_method": ["In the search for starts Mg_Si–Sc_Si(-1) had another spin within 0.1 eV, so its spin is undecided.", "In the search for starts this pair at -2 lay above its separated parts at every Fermi level, so there it isn't bound, and would last only while they can't move."]}, "run_times": ["HSE06 relaxation and search for lower electronic states in our DFT code, 3 runs (160 atoms): 26 to 32 s each on one H100.", "HSE06 in our DFT code: both charges' relaxations, the points of both curves, and the searches for lower electronic states (160 atoms): 245 s on one H100.", "HSE06 relaxation of the perfect supercell, and band edges in the primitive cell, in our DFT code (160 atoms): 12 s on one H200.", "HSE06 electron–phonon couplings with the band edges in our DFT code (160 atoms): 133 s on one H100.", "DD-r²SCAN in our DFT code: both charges' relaxations, the points of both curves, and the searches for lower electronic states (160 atoms): 251 s on one H100.", "DD-r²SCAN relaxation of the perfect supercell, and band edges in the primitive cell, in our DFT code (160 atoms): 15 s on one H100.", "HISS in our DFT code: both charges' relaxations, the points of both curves, and the searches for lower electronic states (160 atoms): 318 s on one H100.", "HISS relaxation of the perfect supercell, and band edges in the primitive cell, in our DFT code (160 atoms): 33 s on one H200.", "r²SCAN in our DFT code: both charges' relaxations, the points of both curves, and the searches for lower electronic states (160 atoms): 915 s on 32 vCPUs (Intel Xeon 6975P-C).", "r²SCAN relaxation of the perfect supercell, and band edges in the primitive cell, in our DFT code (160 atoms): 17 s on 32 vCPUs (AMD EPYC)."]}